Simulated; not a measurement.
{"formula": "Sr10Al2ClF25", "space_group": "Fd-3m", "property": "elastic stiffness", "method": {"name": "r²SCAN, from the stresses under strains of about 1% with the atoms relaxed, at 0 K", "program": "dft", "known_error": "In our tests of r²SCAN on semiconductors and insulators without moments, the bulk modulus was typically 6% from the measured one (167 crystals), and the shear modulus 4%, mostly too high (57)."}, "notes": ["The constants are the independent ones, in Voigt's notation.", "The first three moduli are a polycrystal's, as Hill's means of Reuss's and Voigt's bounds, and they give the sound speeds and the Debye temperature. The hydrostatic bulk modulus is a single crystal's, in the limit of zero pressure. The minimum conductivity is Cahill's estimate of what vibrations alone would carry in the same solid fully disordered, at high temperature, and isn't the crystal's.", "An elastically stable crystal can still have unstable vibrations.", "The remaining notes are on the crystal's structure and ground state.", "The gap of a halide in r²SCAN is typically 25 to 35% too narrow, by our tests."], "values": {"bulk_modulus_GPa": 75.1, "shear_modulus_GPa": 37.1, "young_modulus_GPa": 95.7, "poisson_ratio": 0.29, "elastically_stable": true, "elastic_constants_GPa": {"C11": 127, "C12": 49.2, "C44": 36.1}, "density_g_per_cm3": 4.35, "hydrostatic_bulk_modulus_GPa": 75.1, "bulk_modulus_bounds_GPa": [75.1, 75.1], "shear_modulus_bounds_GPa": [37.1, 37.2], "universal_anisotropy_index": 0.0, "bulk_over_shear_modulus": 2.02, "young_moduli_along_x_y_z_GPa": [99.2, 99.2, 99.2], "linear_compressibilities_along_x_y_z_per_TPa": [4.44, 4.44, 4.44], "longitudinal_sound_speed_km_per_s": 5.35, "transverse_sound_speed_km_per_s": 2.92, "mean_sound_speed_km_per_s": 3.26, "debye_temperature_K": 398, "minimum_lattice_thermal_conductivity_W_per_m_K": 1.0}, "structure": {"origin_choice": 2, "cell": {"a": 16.38}, "sites": [["Sr", "32e", 0.2104, 0.2104, 0.2104], ["Sr", "48f", 0.4303, 0.125, 0.125], ["Al", "16c", 0, 0, 0], ["Cl", "8b", 0.375, 0.375, 0.375], ["F", "8a", 0.125, 0.125, 0.125], ["F", "96g", 0.0219, 0.0219, 0.3573], ["F", "96g", 0.0723, 0.0723, 0.9625]], "relaxed_in": "r²SCAN", "starting_structure": "a measured one from the Crystallography Open Database"}, "ground_state": {"method": "r²SCAN", "program": "dft", "energy_above_hull_meV_per_atom": 0, "magnetic_order": "none"}, "run_times": {"this_property": ["r²SCAN relaxation in a fixed cell for the elastic constants, 3 runs (76 atoms, 16 k-points): from 19 s (1 step) to 1.9 min (5 steps) on 16 vCPUs (Intel Xeon), summing to 3.3 min."]}}